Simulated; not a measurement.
{"formula": "TbScO3", "space_group": "Pnma", "property": "relaxed structure and ground state", "method": {"name": "LAK", "program": "VASP 6.6.1", "in_general": "The crystal is relaxed with density functional theory in VASP, a plane-wave PAW code, using LAK, a meta-GGA functional, with spin. DFT starts from a learned potential's guess (PET-MAD or PET-OMat) where that lies near the starting structure, and from the starting structure too where the guess goes far. A few collinear magnetic orders are tried wherever a moment survives, and the relaxation keeps the starting symmetry unless such an order lowers it. All this is at 0 K, for perfectly ordered crystals, without zero-point energy, spin–orbit coupling, a Hubbard U or long-range dispersion forces. VASP gives the energies, forces and stresses, and our own optimiser moves the atoms and the cell, with the stress corrected for the finite cutoff.", "caveats": ["Holding 4f in the core can leave false steps in formation energy against La and Lu, which keep it in the valence. We haven't measured them in LAK. A frozen 4f shell overstates the lanthanides' contraction. In our r²SCAN tests against measured cells, insulators' volumes were typically 2% too large with Pr or Nd and 1 to 2% too small with Dy to Tm, against 0.5% too large with Y, La or Lu.", "Tb's filled 4f level can really lie above the anions' bands, and narrow the gap greatly. Tb₂O₃'s measured optical gap is 3.8 eV (quoted by Gillen et al., arXiv:1208.0503), while in our test HSE06 gave 5.1 with that shell frozen.", "Our PAW files hold the 4f electrons of Tb in the core, as those of a trivalent ion, so its 4f moments and levels are left out unless a method treats that shell by name."]}, "notes": ["Tb is calculated as trivalent, with its 4f electrons held in the core, so their moment and levels are left out.", "Holding 4f in the core can leave false steps in formation energy against La and Lu, which keep it in the valence. We haven't measured them in LAK. A frozen 4f shell overstates the lanthanides' contraction. In our r²SCAN tests against measured cells, insulators' volumes were typically 2% too large with Pr or Nd and 1 to 2% too small with Dy to Tm, against 0.5% too large with Y, La or Lu. Tb's filled 4f level can really lie above the anions' bands, and narrow the gap greatly. Tb₂O₃'s measured optical gap is 3.8 eV (quoted by Gillen et al., arXiv:1208.0503), while in our test HSE06 gave 5.1 with that shell frozen."], "structure": {"cell": {"a": 5.761, "b": 7.985, "c": 5.481}, "sites": [["Tb", "4c", 0.0594, 0.25, 0.4827], ["Sc", "4a", 0, 0, 0], ["O", "4c", 0.4456, 0.25, 0.6265], ["O", "8d", 0.1934, 0.5658, 0.6907]], "relaxed_in": "LAK", "starting_structure": "a measured one from the Crystallography Open Database", "before_relaxation": {"space_group": "Pnma", "cell": {"a": 5.729, "b": 7.917, "c": 5.465}, "sites": [["Tb", "4c", 0.0595, 0.25, 0.4836], ["Sc", "4a", 0, 0, 0], ["O", "4c", 0.4449, 0.25, 0.6202], ["O", "8d", 0.2007, 0.5564, 0.6918]]}}, "values": {"volume_Å3_per_atom": 12.61, "density_g_per_cm3": 6.64, "formation_energy_eV_per_atom": -3.847, "band_gap_eV": 5.17, "least_direct_gap_eV": 5.17, "magnetic_order_without_4f_moments": "none"}, "measured": ["Measured at an unlisted temperature: a = 5.729 Å, b = 7.917 Å and c = 5.465 Å (Liferovich and Mitchell, Journal of Solid State Chemistry 177, 2188, 2004; COD 1534045). The relaxed volume is 1.7% larger. In the measured cell, the relaxed fractional coordinates put every atom within 0.09 Å of its measured place."], "notes_on_the_results": {"notes": ["Relaxed TbScO₃: space group Pnma, 20 atoms in the primitive cell, 12.61 Å³ per atom, 6.64 g/cm³", "Neighbours: Tb has 8 O at 2.24 to 2.87 Å [1 more O at 3.40 Å]. Sc has 6 O (2 at 2.10, 2 at 2.12 and 2 at 2.14 Å) [ScO₆ octahedron]. O1 has 2 Sc at 2.14 Å and 2 Tb at 2.24 and 2.36 Å. O2 has 2 Sc at 2.10 and 2.12 Å and 3 Tb (1 at 2.28, 1 at 2.60 and 1 at 2.87 Å). The shortest Tb–Sc distance is 3.23 Å, Tb–Tb 3.85 Å and Sc–Sc 3.98 Å.", "Formation energy: −3.847 eV per atom, from hcp Tb (space group P6_3/mmc, with weak ferromagnetic 5d moments in LAK), hcp Sc (space group P6_3/mmc, ferromagnetic in LAK, unlike the real metal) and O₂ molecules.", "Magnetism: no moments survive from a start with parallel spins. Tb's 4f moment is left out, since its 4f electrons are held in the core.", "Band gap (LAK): 5.17 eV, direct, at Γ."]}, "run_times": {"this_calculation": ["VASP, LAK single point, 2 runs (20 atoms): 9.3 min (24 k-points, spin-polarised, light settings) and 9.8 min (90 k-points) on 4 vCPUs (AMD EPYC).", "The learned potential PET-OMat, finite-difference Hessian to precondition DFT's relaxation (20 atoms): 10 s on 4 vCPUs (AMD EPYC).", "VASP, LAK relaxation (20 atoms, 24 k-points, 4 steps): 5.6 min on 16 vCPUs (AMD EPYC).", "VASP, LAK single point with band energies (20 atoms, 36 k-points, bands at 74 k-points): 5.0 min on 16 vCPUs (AMD EPYC).", "Together these used 4.1 vCPU-hours."]}}